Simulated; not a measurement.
{"reaction": "S(NH2)2 → S(NH2) + NH2", "what": "Loss of NH2 from diamidosulfur as a radical, in the gas", "ligands": {"NH2": "amido"}, "about": "Each species is calculated as one uncharged molecule in vacuum, in its lowest form found, whatever its form in a real solid, liquid or vapour. Molecules are chosen to fill series, and some have never been made.", "series": ["Loss of NH2 from M(NH2)2 as a radical, in the gas", "Loss of X from SX2 as a radical, in the gas"], "method": {"program": "The DFT code, in Gaussian basis sets, with all electrons and scalar relativity (X2C).", "structures": "Shapes, conformers and spins were searched with the learned potential OrbMol-v2. The lowest few of each spin were then relaxed in PBE0-D3(BJ), which also gave the harmonic vibrations. That used x2c-TZVPPall on C and H, and the energies' basis on other atoms.", "energies": "Single points on those structures, each with a search for lower electronic states, in x2c-TZVPPall (quadruple zeta from K on) with added diffuse functions, and with no counterpoise correction. Open shells are unrestricted, and so is a singlet where that lowers it. Each species has the spin that is lowest in ωB97M-V, which is the main method. ωB97M(2) is a double hybrid.", "CCSD(T)": "On restricted Hartree–Fock orbitals, in x2c-TZVPPall, plus MP2's change on going to x2c-QZVPPall with added diffuse functions. Hf to Hg instead have cc-pwCVTZ-PP and cc-pwCVQZ-PP, with core potentials. The valence is correlated, with any shells just under it, and the rest is frozen. It isn't extrapolated to a complete basis.", "thermal_terms": "An ideal gas at 1 bar, of rigid rotors with PBE0-D3(BJ)'s unscaled harmonic vibrations. The entropy of modes under about 100 cm⁻¹ is damped by Grimme's formula. Only one conformer counts, so entropies and free energies of floppy molecules are rough. All the methods share these terms, and the spin–orbit shift.", "charges_and_bond_orders": "Intrinsic charges and spin populations come from the DFT code's own form of intrinsic atomic orbitals, and bond orders are Wiberg–Mayer indices in similar orbitals.", "spin_orbit_coupling": "Only degenerate radicals' first-order lowering is counted, from their PBE0 orbitals, or for a free atom from the DFT code's built-in PBE atom."}, "check_against_measurements": "This reaction counts as unchecked, as the check had too few cases like it. On 36 measured main-group bond enthalpies (nearly all to H, halogens or alkyls, and none of them to Ga or In), ωB97M-V is off by a mean of 10 kJ/mol (3.1%), and passes the marks that were set beforehand.", "check_of_the_search": "Of 139 random reactions that were searched again, with 2.5 times the effort and other random starts, 0 of 263 species and 2 of 32 saddles came out over 4 kJ/mol lower. The largest fall in a barrier was 41 kJ/mol (13%). The reaction enthalpies moved by a mean of 0.1 kJ/mol (0.04%). That leaves out 1 whose repeat hadn't ended.", "products_less_reactants": {"enthalpy_at_298_K_kJ_per_mol": {"ωB97M-V": 254.6, "PBE0-D3(BJ)": 247.7, "r²SCAN-D4": 233.5, "ωB97M(2)": 256.3, "CCSD(T)": 246.8}, "agreement": "The 5 values agree on its sign. They span 23 kJ/mol, or 9% of ωB97M-V's.", "its_parts_kJ_per_mol": {"ωB97M-V electronic energy": 272.5, "spin–orbit shift": 0.0, "PBE0-D3(BJ) zero-point energy": -25.3, "heating to 298 K": 7.4}, "PBE0-D3(BJ)_entropy_at_298_K_J_per_mol_K": 168, "ωB97M-V_Gibbs_energy_at_1_bar_kJ_per_mol": {"298 K": 205, "500 K": 170, "700 K": 137}, "D3(BJ)_dispersion's_part_of_PBE0's_value_kJ_per_mol": 4.5}, "the_broken_bond_in_PBE0-D3(BJ)": {"ligand": "NH2", "distances_Å": {"S–N": 1.672}, "bond_order": 0.99, "relaxed_force_constant_N_per_m": 337, "ligand's_intrinsic_charge_e": -0.22, "ligand's_Bader_charge_e": -0.47, "electronic_energy_to_part_the_unrelaxed_fragments_kJ_per_mol": 277, "their_relaxation_afterwards_kJ_per_mol": {"the rest": -6, "the ligand": -6}}, "ceilings_on_the_rate": {"method": "A rough ceiling, as no path was searched: the equilibrium constant, times the rate at which the two products would rejoin if every collision of hard spheres 5 Å across did so, and at most kT/h. A barrier to rejoining, a change of spin or the need to line up makes the real rate lower, perhaps by powers of ten. It's the forward rate alone, in the high-pressure limit, so a small molecule at a reactor's pressure can be far slower, and a surface far faster. The rates aren't checked against measurements, and an error of 10 kJ/mol changes one 8-fold at 300 °C. The methods share their entropies, whose error can be tenfold too, and isn't in the spread.", "200 °C": {"log10_of_the_rate_per_s": {"ωB97M-V": -9.3, "PBE0-D3(BJ)": -8.5, "r²SCAN-D4": -6.9, "ωB97M(2)": -9.5, "CCSD(T)": -8.4}, "spread_across_methods_in_powers_of_ten": 2.5, "in_ωB97M-V": {"set_by": "the products' parting", "ΔH_kJ_per_mol": 255, "log10_of_the_prefactor_of_exp(−ΔH/RT)_per_s": 18.9}}, "300 °C": {"log10_of_the_rate_per_s": {"ωB97M-V": -4.4, "PBE0-D3(BJ)": -3.8, "r²SCAN-D4": -2.5, "ωB97M(2)": -4.6, "CCSD(T)": -3.7}, "spread_across_methods_in_powers_of_ten": 2.1, "in_ωB97M-V": {"set_by": "the products' parting", "ΔH_kJ_per_mol": 255, "log10_of_the_prefactor_of_exp(−ΔH/RT)_per_s": 18.8}}, "400 °C": {"log10_of_the_rate_per_s": {"ωB97M-V": -1.0, "PBE0-D3(BJ)": -0.5, "r²SCAN-D4": 0.6, "ωB97M(2)": -1.1, "CCSD(T)": -0.4}, "spread_across_methods_in_powers_of_ten": 1.8, "in_ωB97M-V": {"set_by": "the products' parting", "ΔH_kJ_per_mol": 254, "log10_of_the_prefactor_of_exp(−ΔH/RT)_per_s": 18.7}}}, "species": [{"species": "S(NH2)2", "name": "diamidosulfur", "formula": "H4N2S", "spin": "singlet", "starts_relaxed": {"by the learned potential": 32, "by DFT, until clearly higher": 4}, "in_PBE0-D3(BJ)": {"bonds_to_the_centre": [{"ligand": "NH2", "count": 2, "distances_Å": {"S–N": 1.672}, "bond_order": 0.99, "relaxed_force_constant_N_per_m": 337, "ligand's_intrinsic_charge_e": -0.22}], "angles_degrees": {"N–S–N": [111]}, "centre's_charge_e": {"intrinsic": 0.43, "Bader": 0.94}, "dipole_moment_D": 3.08, "highest_filled_level_eV": -6.58, "orbital_gap_eV": 6.14, "zero_point_energy_kJ_per_mol": 142.4, "entropy_at_298_K_J_per_mol_K": 270, "strongest_harmonic_infrared_bands_[cm⁻¹,km/mol]": [[485, 390], [552, 42], [848, 43], [878, 48], [3655, 40]], "atoms_Å": "S 0.000 0.000 0.000; N -1.594 0.375 0.336; H -1.817 1.354 0.425; H -2.053 -0.194 1.032; N 0.990 0.360 1.298; H 0.877 -0.209 2.123; H 1.115 1.338 1.512"}}, {"species": "S(NH2)", "name": "amidosulfur", "formula": "H2NS", "spin": "doublet", "⟨S²⟩_in_ωB97M-V": 0.753, "starts_relaxed": {"by the learned potential": 16, "by DFT, until clearly higher": 3}, "in_PBE0-D3(BJ)": {"bonds_to_the_centre": [{"ligand": "NH2", "count": 1, "distances_Å": {"S–N": 1.627}, "bond_order": 1.36, "relaxed_force_constant_N_per_m": 575, "ligand's_intrinsic_charge_e": -0.04}], "centre's_charge_e": {"intrinsic": 0.04, "Bader": 0.4}, "centre's_intrinsic_spin_population": 0.71, "dipole_moment_D": 2.6, "highest_filled_level_eV": -6.35, "orbital_gap_eV": 3.78, "zero_point_energy_kJ_per_mol": 66.7, "entropy_at_298_K_J_per_mol_K": 243, "strongest_harmonic_infrared_bands_[cm⁻¹,km/mol]": [[282, 183], [969, 16], [1022, 12], [3575, 20], [3694, 56]], "atoms_Å": "S 0.000 0.000 0.000; N -0.613 0.140 -1.500; H -0.245 -0.392 -2.271; H -1.378 0.763 -1.700"}}, {"species": "NH2", "name": "aminyl radical", "formula": "H2N", "smiles": "[NH2]", "spin": "doublet", "⟨S²⟩_in_ωB97M-V": 0.753}], "run_times": ["search over shapes, conformers and spins, with the learned potential OrbMol-v2, 3 runs (3 to 7 atoms): 13 to 27 s each on 4 vCPUs (AMD EPYC).", "PBE0-D3(BJ) relaxations and vibrations, in the DFT code, 3 runs (3 to 7 atoms): 11 to 62 s each on 4 vCPUs (AMD EPYC).", "single points in four functionals, with PBE0's charges and bond orders, in the DFT code, 3 runs (3 to 7 atoms): 13 to 44 s each on 4 vCPUs (AMD EPYC).", "CCSD(T) in a triple-zeta basis, and MP2 in a quadruple-zeta one, in the DFT code (7 atoms): 12 s on 8 vCPUs (AMD EPYC).", "CCSD(T) in a triple-zeta basis, and MP2 in a quadruple-zeta one, in the DFT code, 2 runs (3 to 4 atoms): 6 to 15 s each on 4 vCPUs (AMD EPYC).", "PBE0-D3(BJ) single points of the two unrelaxed fragments, in the DFT code (4 atoms): 6 s on 4 vCPUs (AMD EPYC)."]}